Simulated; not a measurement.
{"material": "amorphous SiO₂/largely crystalline HfO₂ with an oxide layer of 50% Mg and 50% U", "family": "dipole layers between amorphous silica and largely crystalline hafnia", "design": {"dopant": "U", "codopant": "Mg", "share": 50}, "added_cations_1e14_per_cm2": {"Mg": 3.63, "U": 3.63}, "method": "Learned potentials made this structure. NEP89 quenched the two films, and PET-MAD relaxed them, and then, with every mass set to 25 u, melted the middle of the stack at 5000 K, held it at 3200 K for 4.5 ps, cooled it to 1400 K in 9 ps and then to 100 K, and relaxed it. r²SCAN at 500 eV (PAW, Γ point, dipole correction) then relaxed it for up to 12 steps, towards 0.12 eV/Å. Atoms tagged 0 stayed where the potentials put them, and those tagged 2 moved as one body. The undoped stacks' and crystalline oxides' values were calculated beforehand in the DFT code, with the same PAW files. A threshold shift is the vacuum step of a blank, which is the same stack with a layer of HfO₂, less this stack's.", "check_against_measurements": "This method missed its check: for six elements, differences between mean shifts were 0.32 V off, where 0.25 was allowed and predicting no change gives 0.44. That supports a large change's direction, and not its size. The other quantities are unchecked. No measured shift was compared for U.", "limits": "There is no silicon channel, gate metal or fixed charge, and the layer was put at the interface by hand. The potentials have no explicit long-range electrostatics. PET-MAD's energies favour large dipoles more than r²SCAN's do, so it probably exaggerates differences between layers. The slab's free faces can set its gap. The melt's height is fixed by an assumed volume for each oxide, which the added thickness mostly repeats.", "note": "This is one small glass. Its step scatters from glass to glass by 0.6 to 1.2 V, depending on the layer, so only the mean of many is a prediction. A state's shares are as the DFT code divides it among the atoms, and another division would give other shares.", "zero_of_the_shifts": "The blank only adds HfO₂ to HfO₂, which should shift nothing, yet its vacuum step lies 0.26 ± 0.05 V from that of the stack with no layer, for an unknown cause. So the zero of these shifts is unsure by about that much, and those from the blank were mostly more negative than the measured ones.", "threshold_shift_of_all_cells_V": {"mean": -0.366, "standard_error": 0.068, "cells": 126, "mean_from_the_stack_with_no_layer": -0.092}, "r2SCAN": {"vacuum_step_hafnia_less_silica_eV": -1.448, "slab_gap_eV": 1.098, "highest_filled_state_shares": {"O": 0.94, "Si": 0.04, "Hf": 0.0, "Mg": 0.01, "U": 0.0}, "lowest_empty_state_shares": {"O": 0.1, "Si": 0.0, "Hf": 0.0, "Mg": 0.0, "U": 0.89}, "threshold_shift_V": 0.714, "largest_force_left_eV_per_angstrom": 0.109, "dopants": {"Mg": {"effective_coordination_number": 4.45, "oxygen_bond_angstrom": 2.028, "share_of_its_oxygens_on_Si": 0.44, "share_of_its_oxygens_on_Hf": 0.38}, "U": {"effective_coordination_number": 4.4, "oxygen_bond_angstrom": 2.002, "share_of_its_oxygens_on_Si": 0.16, "share_of_its_oxygens_on_Hf": 0.63}}, "Si_O_Si_bridges": 44, "oxygens_on_one_Si": 8, "O_O_bonds": 0}, "structure_from_the_learned_potentials": {"cell_angstrom": [10.5, 10.5, 29.0], "elements": "O O Si O O O O O O O Si O O O Si Si O O Si Si O O Si Si O O Si O Si Si O Si Si Si Si Si O Si Si O Si O Si O O O O O Si O O O O O O Si O O O O O O O Si O O Si O O O O O O Hf Hf Hf O O O Hf O O O O O Hf O O O Hf Hf Hf O O O Hf O O O O O Hf O O O O O O O Hf O O O O Hf O Hf O O Hf Hf O O O Hf O O O O O Hf O Hf Hf Hf Hf O Hf O O O Hf O Hf O O Mg U O O O O O O U U U O O O O O Mg Mg Mg O O O", "tags": "101000101101001011110110100000111000111111111010111100001000001000010111221122212111221111121222212112122121221211111212211122222221111211122221111111111111111111111111", "positions_angstrom": [[8.399, 8.774, 9.873], [10.096, 2.97, 5.941], [1.214, 9.632, 11.116], [10.276, 7.886, 8.065], [8.275, 9.634, 7.421], [0.673, 5.413, 7.183], [8.225, 4.636, 10.314], [6.567, 9.819, 5.276], [1.201, 6.287, 9.628], [4.688, 7.364, 15.464], [7.968, 6.648, 6.29], [5.888, 6.249, 13.286], [10.433, 0.871, 7.486], [6.603, 4.826, 8.282], [6.354, 7.061, 11.932], [10.237, 1.318, 5.931], [3.412, 5.359, 14.27], [5.82, 4.954, 15.439], [4.994, 2.618, 11.628], [2.38, 5.54, 10.445], [8.426, 7.992, 5.434], [3.714, 1.945, 10.867], [4.874, 5.981, 14.651], [3.906, 7.888, 7.84], [3.678, 6.506, 10.561], [9.047, 0.356, 5.307], [1.273, 0.52, 8.317], [5.052, 3.951, 6.461], [8.095, 9.594, 5.808], [8.754, 8.41, 8.373], [6.269, 6.231, 10.573], [3.899, 8.088, 10.748], [3.119, 2.615, 9.53], [2.573, 0.771, 5.777], [4.541, 2.48, 6.912], [5.128, 10.182, 5.942], [1.325, 0.423, 11.975], [10.443, 3.691, 12.683], [8.781, 8.763, 11.429], [7.916, 7.52, 12.134], [6.686, 4.8, 9.915], [2.58, 8.746, 11.361], [2.841, 4.339, 13.128], [2.799, 4.187, 9.694], [2.108, 5.26, 12.012], [2.347, 10.496, 7.213], [5.755, 3.688, 10.654], [4.578, 6.407, 7.692], [9.301, 3.444, 9.962], [0.029, 3.842, 11.05], [5.276, 8.336, 11.71], [8.692, 2.042, 10.339], [7.896, 7.128, 7.859], [5.435, 1.147, 6.623], [3.135, 2.264, 6.116], [9.962, 4.317, 6.904], [8.167, 10.029, 12.215], [4.354, 2.448, 8.518], [2.32, 7.533, 7.602], [6.473, 6.124, 5.933], [8.878, 5.3, 6.18], [1.109, 0.936, 5.096], [4.183, 8.63, 9.259], [0.96, 6.769, 8.077], [9.624, 3.639, 8.35], [4.681, 8.892, 6.827], [5.628, 5.337, 7.084], [1.794, 1.891, 9.0], [3.78, 10.468, 5.017], [10.395, 8.689, 11.566], [1.505, 3.368, 13.425], [1.066, 9.932, 9.501], [5.83, 5.726, 21.972], [7.085, 2.224, 23.553], [8.551, 4.045, 18.463], [6.037, 2.199, 19.796], [8.553, 5.728, 22.159], [5.831, 2.225, 21.971], [5.793, 0.476, 23.928], [5.86, 9.16, 19.85], [5.791, 7.481, 23.928], [1.913, 0.423, 19.914], [7.288, 3.305, 14.046], [8.536, 0.532, 16.488], [0.538, 3.977, 23.92], [9.669, 7.477, 22.446], [1.813, 8.485, 18.538], [10.346, 7.446, 20.399], [9.209, 9.059, 18.703], [3.383, 0.695, 18.55], [7.298, 1.992, 15.903], [7.087, 9.223, 23.553], [2.172, 2.401, 18.269], [3.305, 2.227, 22.168], [5.833, 9.222, 21.97], [9.668, 3.977, 22.445], [0.539, 0.476, 23.921], [7.116, 0.32, 19.715], [8.555, 9.226, 22.16], [4.654, 3.976, 20.368], [7.632, 0.843, 14.23], [4.417, 7.479, 22.458], [9.888, 0.551, 20.304], [8.234, 7.475, 23.976], [2.98, 3.977, 23.98], [4.551, 9.239, 18.3], [5.792, 3.979, 23.928], [1.871, 3.928, 20.276], [8.232, 3.977, 23.972], [1.83, 9.226, 23.553], [9.841, 2.349, 18.414], [0.538, 7.476, 23.921], [7.32, 2.224, 18.084], [2.013, 7.984, 15.577], [6.011, 5.75, 19.726], [4.619, 2.337, 18.405], [0.801, 2.232, 19.818], [0.581, 5.721, 21.964], [9.728, 5.816, 18.273], [1.831, 5.724, 23.552], [7.086, 5.727, 23.553], [4.614, 7.477, 20.338], [4.646, 0.502, 20.289], [9.831, 4.02, 20.254], [9.668, 0.478, 22.447], [3.303, 9.229, 22.168], [2.979, 0.477, 23.983], [3.303, 5.728, 22.166], [0.578, 2.225, 21.966], [8.234, 0.475, 23.975], [4.419, 0.478, 22.459], [9.608, 8.441, 16.161], [8.299, 7.387, 17.793], [0.475, 9.287, 19.811], [8.748, 0.617, 18.516], [4.419, 3.979, 22.456], [7.141, 3.957, 19.956], [3.303, 4.078, 18.856], [7.114, 7.592, 19.566], [0.58, 9.222, 21.965], [8.551, 2.226, 22.159], [1.832, 2.226, 23.552], [2.977, 7.477, 23.981], [0.571, 5.634, 19.819], [9.751, 2.288, 13.071], [6.935, 8.888, 14.413], [8.127, 1.564, 12.117], [5.174, 9.366, 15.978], [2.121, 5.768, 18.599], [4.584, 9.942, 14.264], [4.172, 3.484, 12.774], [7.252, 5.63, 18.062], [4.599, 5.643, 18.365], [5.726, 0.797, 16.299], [8.687, 9.657, 14.748], [1.215, 9.27, 16.523], [7.855, 4.984, 14.668], [8.219, 6.521, 15.64], [6.014, 1.495, 12.134], [8.405, 3.708, 16.335], [3.035, 10.408, 16.673], [9.671, 4.883, 13.471], [0.831, 1.273, 13.508], [3.432, 7.292, 18.663], [6.064, 10.178, 12.893], [0.434, 0.046, 17.665], [6.833, 8.709, 17.034], [0.086, 10.36, 14.704]]}, "structure_after_r2SCAN": {"cell_angstrom": [10.5, 10.5, 29.0], "elements": "O O Si O O O O O O O Si O O O Si Si O O Si Si O O Si Si O O Si O Si Si O Si Si Si Si Si O Si Si O Si O Si O O O O O Si O O O O O O Si O O O O O O O Si O O Si O O O O O O Hf Hf Hf O O O Hf O O O O O Hf O O O Hf Hf Hf O O O Hf O O O O O Hf O O O O O O O Hf O O O O Hf O Hf O O Hf Hf O O O Hf O O O O O Hf O Hf Hf Hf Hf O Hf O O O Hf O Hf O O Mg U O O O O O O U U U O O O O O Mg Mg Mg O O O", "tags": "101000101101001011110110100000111000111111111010111100001000001000010111221122212111221111121222212112122121221211111212211122222221111211122221111111111111111111111111", "positions_angstrom": [[8.39, 8.781, 9.871], [10.096, 2.97, 5.941], [1.199, 9.665, 11.119], [10.276, 7.886, 8.065], [8.275, 9.634, 7.421], [0.673, 5.413, 7.183], [8.214, 4.644, 10.324], [6.567, 9.819, 5.276], [1.196, 6.318, 9.634], [4.66, 7.486, 15.424], [7.968, 6.648, 6.29], [5.825, 6.357, 13.245], [10.433, 0.871, 7.486], [6.603, 4.826, 8.282], [6.329, 7.144, 11.892], [10.237, 1.318, 5.931], [3.38, 5.44, 14.278], [5.814, 5.074, 15.39], [4.956, 2.705, 11.621], [2.39, 5.572, 10.418], [8.426, 7.992, 5.434], [3.668, 2.037, 10.881], [4.835, 6.096, 14.628], [3.906, 7.888, 7.84], [3.688, 6.543, 10.537], [9.047, 0.356, 5.307], [1.273, 0.52, 8.317], [5.052, 3.951, 6.461], [8.095, 9.594, 5.808], [8.754, 8.41, 8.373], [6.301, 6.298, 10.546], [3.868, 8.13, 10.725], [3.104, 2.65, 9.505], [2.573, 0.771, 5.777], [4.541, 2.48, 6.912], [5.128, 10.182, 5.942], [1.326, 0.465, 11.964], [10.434, 3.796, 12.646], [8.774, 8.816, 11.42], [7.883, 7.602, 12.156], [6.682, 4.845, 9.907], [2.555, 8.761, 11.366], [2.833, 4.41, 13.132], [2.796, 4.231, 9.641], [2.129, 5.306, 11.986], [2.347, 10.496, 7.213], [5.709, 3.789, 10.665], [4.578, 6.407, 7.692], [9.303, 3.464, 9.951], [0.036, 3.899, 11.014], [5.26, 8.41, 11.659], [8.707, 2.062, 10.327], [7.896, 7.128, 7.859], [5.435, 1.147, 6.623], [3.135, 2.264, 6.116], [9.962, 4.317, 6.904], [8.155, 10.103, 12.173], [4.354, 2.448, 8.518], [2.32, 7.533, 7.602], [6.473, 6.124, 5.933], [8.878, 5.3, 6.18], [1.109, 0.936, 5.096], [4.158, 8.671, 9.243], [0.96, 6.769, 8.077], [9.624, 3.639, 8.35], [4.681, 8.892, 6.827], [5.628, 5.337, 7.084], [1.789, 1.901, 8.99], [3.78, 10.468, 5.017], [10.379, 8.739, 11.59], [1.485, 3.458, 13.416], [1.054, 9.939, 9.503], [5.789, 5.943, 21.83], [7.044, 2.441, 23.411], [8.492, 4.254, 18.341], [5.969, 2.411, 19.654], [8.512, 5.945, 22.017], [5.79, 2.442, 21.829], [5.752, 0.692, 23.786], [5.808, 9.369, 19.717], [5.75, 7.698, 23.786], [1.853, 0.644, 19.787], [7.265, 3.488, 13.902], [8.471, 0.739, 16.359], [0.497, 4.194, 23.778], [9.628, 7.694, 22.304], [1.773, 8.702, 18.394], [10.295, 7.664, 20.248], [9.169, 9.269, 18.554], [3.307, 0.914, 18.422], [7.218, 2.196, 15.789], [7.046, 9.44, 23.411], [2.102, 2.607, 18.131], [3.264, 2.444, 22.026], [5.792, 9.439, 21.828], [9.626, 4.194, 22.303], [0.498, 0.693, 23.779], [7.052, 0.528, 19.565], [8.514, 9.443, 22.018], [4.601, 4.186, 20.219], [7.595, 1.02, 14.106], [4.376, 7.696, 22.316], [9.833, 0.764, 20.156], [8.193, 7.692, 23.834], [2.938, 4.194, 23.838], [4.495, 9.441, 18.14], [5.75, 4.196, 23.786], [1.816, 4.145, 20.131], [8.191, 4.194, 23.83], [1.789, 9.442, 23.411], [9.767, 2.555, 18.277], [0.496, 7.693, 23.779], [7.248, 2.436, 17.925], [1.982, 8.269, 15.396], [5.944, 5.952, 19.598], [4.556, 2.539, 18.259], [0.737, 2.45, 19.678], [0.54, 5.938, 21.822], [9.669, 6.026, 18.137], [1.79, 5.941, 23.41], [7.045, 5.944, 23.411], [4.558, 7.698, 20.188], [4.586, 0.705, 20.134], [9.78, 4.237, 20.106], [9.627, 0.694, 22.305], [3.262, 9.446, 22.026], [2.938, 0.694, 23.841], [3.262, 5.945, 22.024], [0.537, 2.442, 21.824], [8.193, 0.692, 23.833], [4.378, 0.694, 22.317], [9.547, 8.635, 16.016], [8.236, 7.582, 17.694], [0.423, 9.503, 19.68], [8.688, 0.82, 18.392], [4.378, 4.196, 22.314], [7.086, 4.147, 19.824], [3.236, 4.289, 18.716], [7.064, 7.808, 19.45], [0.539, 9.439, 21.824], [8.51, 2.443, 22.017], [1.791, 2.443, 23.41], [2.936, 7.694, 23.839], [0.515, 5.853, 19.678], [9.726, 2.406, 13.039], [6.862, 9.071, 14.347], [8.091, 1.667, 12.087], [5.058, 9.532, 15.895], [2.061, 5.993, 18.465], [4.527, 10.038, 14.144], [4.167, 3.549, 12.807], [7.187, 5.838, 17.954], [4.543, 5.841, 18.228], [5.658, 0.971, 16.132], [8.611, 9.853, 14.666], [1.152, 9.484, 16.407], [7.83, 5.16, 14.538], [8.187, 6.677, 15.533], [5.984, 1.572, 12.079], [8.358, 3.914, 16.19], [2.971, 10.634, 16.52], [9.682, 5.023, 13.4], [0.836, 1.42, 13.438], [3.381, 7.492, 18.516], [6.004, 10.254, 12.775], [0.384, 0.263, 17.553], [6.798, 8.923, 16.923], [0.014, 10.536, 14.628]]}, "run_times": ["melt and quench of 2 cells with the learned potential PET-MAD, 64 runs (168 atoms): 2,465 to 4,937 s each on 4 vCPUs (AMD EPYC, Intel Xeon).", "r²SCAN relaxation, 128 runs (168 atoms): 427 to 2,432 s each on 16 vCPUs (AMD EPYC, Intel Xeon).", "HSE06 single point, 4 runs (168 atoms): 837 to 1,033 s each on 16 vCPUs (AMD EPYC)."]}